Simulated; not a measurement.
{"formula": "PdSe2", "space_group": "C2/c", "property": "orbital make-up of the electronic states", "method": {"name": "r²SCAN, with Löwdin's projections of the states", "program": "our DFT code", "known_error": "In our tests on 61 crystals, our DFT code and VASP agreed within 0.05 eV on a centre and 1 point on a share nine times in ten, but another choice of orbitals often changes a share by 10 to 60% of itself, and typically moves a centre by 0.1 eV, or by 0.3 for an early metal's d and 0.7 for a metal's p."}, "notes": ["Our DFT code projects the states on free atoms' orbitals, made orthogonal by Löwdin's method, and our own script averages over energy, so counts and shares are approximate.", "A shell's centre is the mean energy of the middle 80% of its filled states, over all its element's atoms, and its marks are the means around their 10% and 90% points. Its count includes its share of the bonds, so a formally empty shell has one too.", "Energies are from the valence-band top, and states are counted down to −12 eV, or −17 for Se 4p. A shell may have gaps between its marks, so its centre is a mean and needn't be a level. Weight in a distant band can pull a mark far out, and the centre too.", "The shares of the highest filled and the lowest empty state are means over any states that are degenerate with them. Those within 0.3 eV can differ, since a flatter band nearby can outweigh that state.", "The rest of the states lies in shells that aren't named, such as most elements' outer s, or in no orbital, as between the atoms. Most metals' empty p shells aren't projected on, so their neighbours' counts and shares take in part of that weight.", "These states are calculated without spin–orbit coupling, which would split Se 4p."], "caution": "The crystal's structure or ground state is in some doubt; see the notes after the results.", "values": {"filled_shells": {"Pd 4d": {"electrons_per_atom": 9.0, "centre_eV": -2.87, "lower_mark_eV": -5.1, "upper_mark_eV": -1.4}, "Se 4p": {"electrons_per_atom": 4.2, "centre_eV": -3.59, "lower_mark_eV": -6.1, "upper_mark_eV": -1.0}}, "shares_within_0.3_eV_of_the_valence_band_top_percent": {"Se 4p": 61, "Pd 4d": 33, "the rest": 6}, "shares_within_0.3_eV_of_the_conduction_band_bottom_percent": {"Se 4p": 61, "Pd 4d": 28, "the rest": 11}, "shares_of_the_highest_filled_state_percent": {"Se 4p": 60, "Pd 4d": 36, "the rest": 4}, "shares_of_the_lowest_empty_state_percent": {"Se 4p": 65, "Pd 4d": 25, "the rest": 11}}, "structure": {"cell": {"a": 10.95, "b": 4.184, "c": 6.712, "beta": 124.91}, "sites": [["Pd", "4c", 0.25, 0.25, 0], ["Se", "8f", 0.109, 0.1623, 0.556]], "relaxed_in": "r²SCAN", "starting_structure": "a calculated one from the Open Quantum Materials Database"}, "ground_state": {"method": "r²SCAN", "program": "our DFT code", "energy_above_hull_meV_per_atom": 0, "magnetic_order": "none"}, "notes_on_the_results": {"notes": ["The remaining notes are on the crystal's structure and ground state.", "In r²SCAN, a gap as narrow as this crystal's is often half the real one, or less."]}, "run_times": {"this_property": ["Our DFT code, r²SCAN single point with density of states (6 atoms, 8×8×8 k-mesh, 16×16×16 k-mesh for the density of states): 42 s on 16 vCPUs (AMD EPYC)."]}}